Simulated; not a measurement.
{"formula": "Ba2NpTiO6", "space_group": "Fm-3m", "property": "a calculation that gave no result", "of": {"calculation": "an absorption spectrum", "settings": {"gap": "HSE06", "wavelength": 589, "thickness": 500}}, "method": {"name": "an absorption spectrum, for the crystal as relaxed in r²SCAN", "program": "dft"}, "notes": ["The remaining notes are on the crystal's structure and ground state.", "A partly filled 5f shell has several states in r²SCAN, and a calculation can end in one that is up to 0.1 eV per atom above the lowest, with another gap and another ranking of the magnetic orders.", "The ground state's moments on neptunium are the spins alone, without the orbital moments that spin–orbit coupling brings. The real moments on neptunium, and their order, may be quite different, or they may vanish.", "With moments on an open 5f shell, the gap in r²SCAN was typically one to two thirds of HSE06's in our tests, both without spin–orbit coupling, which may narrow them.", "With spin–orbit coupling a gap in r²SCAN is usually too narrow, so it needn't be nearer the real one than the gap without.", "r²SCAN can choose the wrong magnetic order, or give one to a crystal that really has none."], "structure": {"cell": {"a": 8.401}, "sites": [["Ba", "8c", 0.25, 0.25, 0.25], ["Np", "4a", 0, 0, 0], ["Ti", "4b", 0.5, 0.5, 0.5], ["O", "24e", 0.2641, 0, 0]], "relaxed_in": "r²SCAN", "starting_structure": "a calculated one from the Open Quantum Materials Database"}, "ground_state": {"method": "r²SCAN", "program": "dft", "energy_above_hull_meV_per_atom": 13, "magnetic_order": "antiferromagnetic"}, "notes_on_the_results": {"notes": ["The electrons settled in another state when the spectrum was calculated."]}, "run_times": {"this_calculation": ["r²SCAN single point with independent-particle optics (20 atoms, 256 k-points, 1 k-point for the optics, 81 empty bands, spin-polarised): 4.0 min on 16 vCPUs (Intel Xeon)."]}}